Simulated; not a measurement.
{"formula": "Zr2InC", "space_group": "P6_3/mmc", "property": "a first look at the mean thermal expansion and, from orthorhombic up, each axis's", "method": {"name": "quasi-harmonic phonons in a learned potential, starting from the crystal as relaxed in r²SCAN", "program": "the learned potential PET-MAD", "settings": {"potential": "PET-MAD"}, "run_in": "PET-MAD", "by_quantity": ["bulk modulus: PET-MAD, Reuss's bound at 300 K, on a structure that the potential relaxed and DFT didn't", "Grüneisen parameter: PET-MAD, quasi-harmonic to first order, on a structure that the potential relaxed and DFT didn't, at 300 K", "heat capacity: PET-MAD, quasi-harmonic to first order, at constant pressure, on a structure that the potential relaxed and DFT didn't, at 300 K", "linear thermal expansion: PET-MAD, quasi-harmonic to first order, on a structure that the potential relaxed and DFT didn't, at 300 K; a mean over directions", "mean linear thermal expansion: PET-MAD, quasi-harmonic to first order, on a structure that the potential relaxed and DFT didn't; a mean over directions"], "in_general": "The potential, not DFT, relaxes the crystal, whose phonons are calculated with it pulled and pushed. Grüneisen's relation gives the expansion, at the volume of 0 K. A potential's phonons can change erratically with strain. Which axis expands most is often wrong. The potential gives the forces and stresses. Our own scripts relax the crystal and take its compliance and force constants by finite differences, phonopy interpolates those, and the scripts sum over the modes.", "caveats": ["This first-order formula was chosen here over the full quasi-harmonic one because it matched measured expansions better, and this crystal may have been among those compared."]}, "notes": ["Thermal expansion, quasi-harmonic to first order, in the learned potential PET-MAD, which learned r²SCAN. The potential itself relaxed the crystal, to 18.49 Å³ per atom, and every value here is for that structure, which DFT didn't relax. The phonons are on a dense mesh, with the crystal pulled and pushed a little. The axes are those of its cell in P6_3/mmc, with a = 3.38 and c = 14.98 Å. The values along them are very unsure: the length of our pulls alone can part two equivalent directions by 10 × 10⁻⁶/K, as it did when hcp Zr was treated as orthorhombic. It leaves out electrons, spins, defects, melting and other changes of phase, and any anharmonicity beyond the modes' shift with strain."], "structure": {"cell": {"a": 3.363, "c": 15.029}, "sites": [["Zr", "4f", "1/3", "2/3", 0.5824], ["In", "2c", "1/3", "2/3", 0.25], ["C", "2a", 0, 0, 0]], "relaxed_in": "r²SCAN", "starting_structure": "a calculated one from the Materials Project"}, "values": {"mean_linear_thermal_expansion_at_300_K_by_a_learned_potential_in_10⁻⁶/K": 7.4, "mean_linear_thermal_expansion_from_300_to_1000_K_by_a_learned_potential_in_10⁻⁶/K": 8.0, "mean_Grüneisen_parameter_at_300_K_by_a_learned_potential": 1.22, "thermal_pressure_coefficient_at_300_K_by_a_learned_potential_in_MPa/K": 2.35, "Reuss_bulk_modulus_at_300_K_by_a_learned_potential_in_GPa": "106.8 (and 105.4 at 0 K without vibrations)", "heat_capacity_at_constant_pressure_at_300_K_by_a_learned_potential_in_J/(K·mol_of_atoms)": 21.8, "thermal_expansion_along_a_at_300_K_by_a_learned_potential_in_10⁻⁶/K": 6.4, "thermal_expansion_along_b_at_300_K_by_a_learned_potential_in_10⁻⁶/K": 6.4, "thermal_expansion_along_c_at_300_K_by_a_learned_potential_in_10⁻⁶/K": 9.4}, "notes_on_the_results": {"notes": ["At 300 K the mean linear coefficient is 7.4 × 10⁻⁶/K: 6.4 across c and 9.4 along c. The mean coefficient is 4.9 at 100 K, 6.7 at 200 K, 7.8 at 400 K, 8.0 at 500 K, 8.1 at 700 K, 8.2 at 1000 K and 8.3 at 1300 K, and averages 8.0 from 300 to 1000 K. The modes and the stiffness are kept as at 0 K, so a real crystal's coefficient usually rises further when hot.", "At 300 K the coefficient is the mean Grüneisen parameter, 1.22, times the heat capacity, 1.93 J/(K cm³), over three times the bulk modulus, 106.0 GPa by Reuss's bound, all at the volume that zero-point motion gives at 0 K. The first two multiply to the thermal pressure coefficient, by which the pressure rises at fixed volume: 2.35 MPa/K.", "The lowest third of the modes, at 90 cm⁻¹ on average and with 72% of their kinetic energy on In, have a Grüneisen parameter of 1.58, and add 3.6 × 10⁻⁶/K to the mean coefficient. For the middle third (186 cm⁻¹, 96% on Zr) those are 1.05 and 2.3, and for the highest (454 cm⁻¹, 73% on C) 0.94 and 1.5.", "If the cell were held, the thermal pressure would grow by 2.28 across c and 2.47 along c, in MPa/K. The compliances that turn that into strain, at the volume of 0 K, are S₁₁ + S₁₂ = 3.90, S₁₃ = −1.02 and S₃₃ = 5.70 per TPa.", "Zero-point motion changes the static crystal's volume by +0.39%, and warming to 300 K by a further +0.46%. That takes the bulk modulus from the static crystal's 105.4 GPa to 106.8. The heat capacity at 300 K is 21.6 J/(K·mol of atoms) at constant volume, and 21.8 at constant pressure."], "on_the_method": {"caveats": ["The phonons are on a dense mesh, with the crystal pulled and pushed a little. The axes are those of its cell in P6_3/mmc, with a = 3.38 and c = 14.98 Å. The values along them are very unsure: the length of our pulls alone can part two equivalent directions by 10 × 10⁻⁶/K, as it did when hcp Zr was treated as orthorhombic. It leaves out electrons, spins, defects, melting and other changes of phase, and any anharmonicity beyond the modes' shift with strain."]}}, "run_times": {"this_calculation": ["The learned potential PET-MAD, relaxation (8 atoms): 20 s on 4 vCPUs (AMD EPYC).", "The learned potential PET-MAD, relaxation, and quasi-harmonic phonons in supercells (8-atom unit cell): 2.7 min on 4 vCPUs (AMD EPYC).", "Together these used 12 vCPU-minutes."]}}